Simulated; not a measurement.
{"formula": "CsInH", "space_group": "R-3m", "property": "orbital make-up of the electronic states", "method": {"name": "r²SCAN+rVV10, with Löwdin's projections of the states", "program": "our DFT code", "known_error": "In our tests on 61 crystals, our DFT code and VASP agreed within 0.05 eV on a centre and 1 point on a share nine times in ten, but another choice of orbitals often changes a share by 10 to 60% of itself, and typically moves a centre by 0.1 eV, or by 0.3 for an early metal's d and 0.7 for a metal's p."}, "notes": ["Our DFT code projects the states on free atoms' orbitals, made orthogonal by Löwdin's method, and our own script averages over energy, so counts and shares are approximate.", "A shell's centre is the mean energy of the middle 80% of its filled states, over all its element's atoms, and its marks are the means around their 10% and 90% points. Its count includes its share of the bonds, so a formally empty shell has one too.", "Energies are from the Fermi level, and states are counted down to −12 eV, or −17 for Cs 5p, In 5s and In 5p. A shell may have gaps between its marks, so its centre is a mean and needn't be a level. Weight in a distant band can pull a mark far out, and the centre too.", "Densities of states are of both spins, and are converged to about 5%, except beside narrow peaks and in dips. Those at the Fermi level are averaged over about 0.1 eV, so beside a steep edge they take in its tail.", "The empty d shell of Cs isn't projected on, though those of Ca, Sr and Ba are. So the other atoms' figures take in part of that weight, and can read up to about a fifth higher than they would beside one of those three.", "The rest of the states lies in shells that aren't named, such as most elements' outer s, or in no orbital, as between the atoms. Most metals' empty p shells aren't projected on, so their neighbours' counts and shares take in part of that weight.", "These states are calculated without spin–orbit coupling, which would split Cs 5p and In 5p."], "caution": "The crystal's structure or ground state is in some doubt; see the notes after the results.", "structure": {"cell": {"a": 5.248, "c": 22.951}, "sites": [["Cs", "6c", 0, 0, 0.1038], ["In", "6c", 0, 0, 0.3251], ["H", "6c", 0, 0, 0.2419]], "relaxed_in": "r²SCAN+rVV10", "starting_structure": "a calculated one from the Alexandria database"}, "values": {"filled_shells": {"Cs 5p": {"electrons_per_atom": 5.9, "centre_eV": -10.26, "lower_mark_eV": -10.6, "upper_mark_eV": -9.7}, "In 5s": {"electrons_per_atom": 1.2, "centre_eV": -5.38, "lower_mark_eV": -7.5, "upper_mark_eV": -2.3}, "In 5p": {"electrons_per_atom": 2.2, "centre_eV": -2.3, "lower_mark_eV": -7.1, "upper_mark_eV": -0.5}, "H 1s": {"electrons_per_atom": 1.3, "centre_eV": -4.0, "lower_mark_eV": -7.1, "upper_mark_eV": -2.5}}, "states_at_the_fermi_level_per_eV_per_atom": 0.02, "mean_states_per_eV_per_atom_in_ranges_from_the_fermi_level": {"−1.5 to 0 eV": 0.24, "−0.3 to 0 eV": 0.11, "0 to 0.3 eV": 0.008, "0 to 1.5 eV": 0.28}, "shares_at_the_fermi_level_percent": {"In 5p": 93, "the rest": 6}, "states_at_the_fermi_level_per_eV_per_atom_of_its_element": {"In 5s": 0.0, "In 5p": 0.057, "H 1s": 0.0}}, "ground_state": {"method": "r²SCAN+rVV10", "program": "our DFT code", "energy_above_hull_meV_per_atom": 0, "magnetic_order": "none"}, "notes_on_the_results": {"notes": ["Within 1.5 eV of the Fermi level the density of states, per eV and atom and averaged over about 0.1 eV, is highest (1.05) at +1.10 eV. It stays above half of that from +0.98 to +1.23 eV. Within 1.5 eV of the Fermi level it is lowest (0.007) at +0.15 eV.", "The remaining notes are on the crystal's structure and ground state.", "The ground state's bands, in r²SCAN+rVV10, touch or overlap only slightly, and that functional can close a real gap."]}, "run_times": {"this_property": ["Our DFT code, r²SCAN+rVV10 single point with density of states (6 atoms, 8×8×8 k-mesh, 15×15×15 k-mesh for the density of states): 20 s on 16 vCPUs (Intel Xeon)."]}}